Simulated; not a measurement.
{"title": "On bare MgO(100), CH₃COCl hands one Cl to one Mg atom, while the rest of it bonds to an O atom", "sort": "barrier of a ligand's transfer to an oxide", "process": "A model of a step in thermal atomic layer etching. Materials and reagents are varied systematically, so this pair needn't be a known or workable etch.", "equation": "O* + CH₃COCl → O–CO(CH₃)* + Cl*", "notation": "A star marks what is bound to the surface. Each gas is the one written molecule, though some would condense or form dimers, as those of Al and Ga do strongly.", "surface": "bare MgO(100). The reacting atom is one of the top Mg atoms, chosen for its low coordination. It starts with 5 O as neighbours. Only paths that hand the ligand to that atom were searched.", "series": [{"series": "On oxides, CH₃COCl hands one Cl to a metal atom, while the rest of it bonds to an O atom", "what_changes": "the surface", "here": "bare MgO(100)"}, {"series": "On the (100) face of a rock-salt oxide, CH₃COCl hands one Cl to a metal atom, while the rest of it bonds to an O atom", "what_changes": "the compound", "here": "MgO"}, {"series": "On bare MgO(100), a reagent hands one Cl to one Mg atom, while the rest of it bonds to an O atom", "what_changes": "the reagent", "here": "CH₃COCl"}, {"series": "On bare MgO(100), a compound of C hands one Cl to one Mg atom, while the rest of it bonds to an O atom", "what_changes": "the ligands that stay", "here": "CH₃COCl"}], "method": {"slab": "The slab was cut from the bulk crystal, with 3 planes, of which the lowest is held. Its back is bare and relaxed. For this record DFT relaxed all but the 32 held atoms of the slab's 96 (Mg₄₈O₄₈), in a periodic cell of 11.87 by 11.87 Å at 90° (1.41 nm²) that is 22.5 Å high.", "dft": "Plane-wave PAW DFT, with a cutoff of 540 eV (around which the plane waves fade out), the Γ point alone, Gaussian smearing of 0.02 eV and a dipole correction. Each gas is one molecule in a box, at the same cutoff. Structures were converged on r²SCAN+rVV10's own forces, to 0.03 eV/Å unless a doubt says otherwise, by our optimiser, in which a learned potential only chooses the next point. Each energy is then a single point with a search for lower electronic states, magnetic ones included. The values in HSE06-D3(BJ), rev-vdW-DF2, RPBE and ωB97M-V are such single points on r²SCAN+rVV10's structures, and not those methods' own minima or saddles. RPBE has no dispersion term, so can put a state that dispersion binds, as it does a large adsorbed molecule, far too high.", "search": "Paths were searched with the potential PET-MAD (PET-MAD-S 1.6, learned from r²SCAN without spin), with D3(BJ) added. From 8 choices of reacting atoms it relaxed 194 poses with the bonds half made, tried to climb from 10 of them to saddles, and drove the bonds from 20 other starts, and found 9 paths, repeats included. The choices were of these sorts: C goes to a bridging O of the same Mg atom; C goes to a bridging O that isn't bonded to that Mg atom. 3 of the lowest paths were then tried in DFT. The record gives one that runs downhill from the gas if there is one, and otherwise the lowest, preferring those without side reactions. Each saddle has a negative curvature in DFT, and was followed down on both sides. A lower path, or another reaction altogether, may exist. Any barrier between the gas and the path's start wasn't searched for in DFT.", "zero_point_terms": "They are harmonic, from the vibrations of 17 atoms at and around the reacting bonds, with all the others held.", "warnings": "The optimiser's points go through the program's interface for dynamics, which can warn of a trajectory's energy whenever the search jumps to an unrelated structure. A real change of electronic state at a given structure shows against its single point, and is then listed as a doubt."}, "known_errors": ["This sort of step hasn't been checked against measurements on surfaces.", "A search with twice the effort and another seed led DFT to a highest saddle or a product over 0.1 eV lower in 8 of 28 repeated cases (by up to 1.19 eV), and to another sort of outcome in 3. On bare oxides alone, it found a lower one in 4 of 7. A finer k-mesh changed 14 cases' energies by 0.003 eV on average (0.4% of their mean size), and by at most 0.01.", "Molecules and crystals passed our check of the changes between like cases, against measured or tabulated enthalpies, which include the vibrations that these energies lack. r²SCAN+rVV10's mean errors, with their shares of the enthalpies' mean size, were 0.17 eV (5%) for 19 sublimations of halides, 0.10 eV (9%) for 13 gaseous dimers and adducts, 0.31 eV (33%) for 9 gas reactions that each exchange two to four F for Cl (half of it from InF₃ alone) and 0.33 eV (35%) for 4 reactions that form gaseous acetylacetonates. In the first two groups its values mostly lie above the enthalpies. On r²SCAN+rVV10's structures the four shares were 4, 8, 50 and 52% in HSE06-D3(BJ); 11, 10, 39 and 46% in rev-vdW-DF2; 43, 42, 41 and 53% in RPBE; 4, 5, 35 and 24% in ωB97M-V.", "Energies are electronic ones, extrapolated to no smearing, with no zero-point, thermal or entropy terms and no spin–orbit coupling. They hold for this slab and coverage, and the slab's size wasn't varied for this case.", "Products in which the halogen has also taken the site of one of the surface's O weren't sought, so the series leave out the few that turned up. "], "reacting_bonds": {"site_and_mechanism": "C goes to a bridging O of the same Mg atom", "bonds_to_form": ["Cl99–Mg74", "C97–O85"], "bonds_to_break": ["C97–Cl99"], "bonds_free_to_break_or_stay": ["O85–Mg74"]}, "outcome": "One saddle was found on the path.", "values": [{"quantity": "barrier", "definition": "The energy of the saddle less that of the path's start.", "eV": {"r²SCAN+rVV10": 0.1, "HSE06-D3(BJ)": 0.2, "rev-vdW-DF2": 0.12, "RPBE": 0.3, "ωB97M-V": 0.26}, "agreement": "The slab's 4 methods with dispersion span 0.16 eV.", "zero_point_term_to_add_eV": {"r²SCAN+rVV10": -0.01}}, {"quantity": "saddle's energy from the gas", "definition": "The energy of the saddle less that of the reactants apart. It's negative where the saddle lies below the gas's level.", "eV": {"r²SCAN+rVV10": -0.46, "HSE06-D3(BJ)": -0.43, "rev-vdW-DF2": -0.29, "RPBE": 0.57, "ωB97M-V": -0.29}, "agreement": "The slab's 4 methods with dispersion agree on the sign, and span 0.17 eV, or 37% of r²SCAN+rVV10's value. RPBE, without dispersion, has the opposite sign to r²SCAN+rVV10.", "zero_point_term_to_add_eV": {"r²SCAN+rVV10": 0.02}}, {"quantity": "reverse barrier", "definition": "The energy of the saddle less that of the path's end.", "eV": {"r²SCAN+rVV10": 1.02, "HSE06-D3(BJ)": 1.2, "rev-vdW-DF2": 0.89, "RPBE": 1.02, "ωB97M-V": 1.26}, "agreement": "The slab's 4 methods with dispersion span 0.37 eV, or 36% of r²SCAN+rVV10's value.", "zero_point_term_to_add_eV": {"r²SCAN+rVV10": -0.05}}, {"quantity": "largest rise", "definition": "Each method's own largest rise from one state to a later one, between the reactants and the products, among the states that it calculated. In r²SCAN+rVV10 it's from the path's start to the saddle.", "eV": {"r²SCAN+rVV10": 0.1, "HSE06-D3(BJ)": 0.2, "rev-vdW-DF2": 0.12, "RPBE": 0.57, "ωB97M-V": 0.26}, "agreement": "The slab's 4 methods with dispersion span 0.16 eV.", "zero_point_term_to_add_eV": {"r²SCAN+rVV10": -0.01}}, {"quantity": "adsorption energy", "definition": "The energy of the path's start less that of the reactants apart. It's negative where the gas binds, before it reacts. Only places near the reacting sites were searched.", "eV": {"r²SCAN+rVV10": -0.56, "HSE06-D3(BJ)": -0.63, "rev-vdW-DF2": -0.4, "RPBE": 0.27, "ωB97M-V": -0.56}, "agreement": "The slab's 4 methods with dispersion agree on the sign, and span 0.23 eV, or 41% of r²SCAN+rVV10's value. RPBE, without dispersion, has the opposite sign to r²SCAN+rVV10.", "zero_point_term_to_add_eV": {"r²SCAN+rVV10": 0.02}}, {"quantity": "reaction energy", "definition": "The energy of the path's end less that of the reactants apart. It's negative where the step releases energy. The product is the minimum in which this path ends, and may not be the lowest.", "eV": {"r²SCAN+rVV10": -1.48, "HSE06-D3(BJ)": -1.64, "rev-vdW-DF2": -1.17, "RPBE": -0.45, "ωB97M-V": -1.55}, "agreement": "The slab's 4 methods with dispersion agree on the sign, and span 0.47 eV, or 32% of r²SCAN+rVV10's value. RPBE, without dispersion, has the same sign as r²SCAN+rVV10.", "zero_point_term_to_add_eV": {"r²SCAN+rVV10": 0.06}}], "rate_constants": {"about": "log₁₀ of rates in s⁻¹ over one saddle at one site, by harmonic transition-state theory. Each takes its method's energies, and r²SCAN+rVV10's quantum vibrations of the atoms that the zero-point terms cover, with those under 50 cm⁻¹ raised to that. The spread is that of the methods with dispersion. It isn't the whole error, since tunnelling, other paths, anharmonic motion and the other atoms' entropy are left out. None is given where a barrier is too low for the theory, or from a molecule that the method binds by under 3kT. They haven't been checked against measurements, and aren't rates of growth or etching.", "tables": [{"of": "From the gas over the saddle. It's for a free site and an ideal gas at 1 Torr, and holds while adsorbed molecules mostly desorb again. None is given where they would mostly fill the site.", "rates": [{"celsius": 150, "log10_per_second": {"r²SCAN+rVV10": null, "HSE06-D3(BJ)": 4.7, "rev-vdW-DF2": 3.0, "RPBE": -7.2, "ωB97M-V": 3.1}}, {"celsius": 250, "log10_per_second": {"r²SCAN+rVV10": 4.2, "HSE06-D3(BJ)": 3.9, "rev-vdW-DF2": 2.5, "RPBE": -5.7, "ωB97M-V": 2.6}, "spread_in_decades": 1.7}, {"celsius": 350, "log10_per_second": {"r²SCAN+rVV10": 3.6, "HSE06-D3(BJ)": 3.4, "rev-vdW-DF2": 2.2, "RPBE": -4.7, "ωB97M-V": 2.3}, "spread_in_decades": 1.4}]}, {"of": "From the path's start over the saddle. The molecule can desorb instead, so this doesn't rank gases by how readily they react.", "rates": [{"celsius": 150, "log10_per_second": {"r²SCAN+rVV10": 10.7, "HSE06-D3(BJ)": 9.5, "rev-vdW-DF2": 10.5, "RPBE": null, "ωB97M-V": 8.7}, "spread_in_decades": 2.0}, {"celsius": 250, "log10_per_second": {"r²SCAN+rVV10": 10.9, "HSE06-D3(BJ)": 10.0, "rev-vdW-DF2": 10.7, "RPBE": null, "ωB97M-V": 9.3}, "spread_in_decades": 1.6}, {"celsius": 350, "log10_per_second": {"r²SCAN+rVV10": 11.0, "HSE06-D3(BJ)": 10.3, "rev-vdW-DF2": 10.9, "RPBE": null, "ωB97M-V": 9.7}, "spread_in_decades": 1.3}]}, {"of": "Backwards from the path's end over the saddle.", "rates": [{"celsius": 150, "log10_per_second": {"r²SCAN+rVV10": 0.7, "HSE06-D3(BJ)": -1.5, "rev-vdW-DF2": 2.3, "RPBE": 0.7, "ωB97M-V": -2.1}, "spread_in_decades": 4.4}, {"celsius": 250, "log10_per_second": {"r²SCAN+rVV10": 3.0, "HSE06-D3(BJ)": 1.2, "rev-vdW-DF2": 4.2, "RPBE": 3.0, "ωB97M-V": 0.6}, "spread_in_decades": 3.6}, {"celsius": 350, "log10_per_second": {"r²SCAN+rVV10": 4.5, "HSE06-D3(BJ)": 3.0, "rev-vdW-DF2": 5.6, "RPBE": 4.5, "ωB97M-V": 2.6}, "spread_in_decades": 3.0}]}]}, "notes": ["A separate search over sites and conformers found no product of this equation alone that lies more than 0.05 eV below this path's."], "states": {"about": "All of these are r²SCAN+rVV10's, unless a key names another method. An atom's number is its place in the cell, and a bonded neighbour is any atom within about 1.3 times the sum of the covalent radii, which at a saddle can be a mere contact. Energies count from the surface before the step, with any arriving gas far away. An imaginary wavenumber is from DFT's curvature along a direction that the optimiser's model gave, so its size is a lower limit. Stiff vibrations are the harmonic ones above 1300 cm⁻¹, of the atoms around the reacting bonds alone. A slab's gap and edges are those of the whole thin slab at its k-points, surface states and underside included, so they aren't the material's own. Where a molecule has no bound empty level, its LUMO is a state of its box. The dipole is the whole cell's, and is positive where its positive end is on top.", "in_order": [{"state": "the surface before the step", "is": "a minimum", "lengths_Å": {"O85–Mg74": 2.1}, "bonded_neighbours_Å": {"Mg74": "O58 2.08, O90 2.10, O89 2.10, O85 2.10, O86 2.10", "O85": "Mg73 2.10, Mg70 2.10, Mg69 2.10, Mg74 2.10, Mg37 2.12"}, "bader_charges_e": {"Mg74": 1.74, "O85": -1.74}, "gap_eV": {"r²SCAN+rVV10": 4.09, "HSE06-D3(BJ)": 4.89}, "band_edges_from_the_vacuum_eV": {"r²SCAN+rVV10": {"highest_filled": -5.45, "lowest_empty": -1.36}, "HSE06-D3(BJ)": {"highest_filled": -6.1, "lowest_empty": -1.22}}, "dipole_e_Å": 0.0}, {"state": "the arriving gas", "is": "a molecule of C₂H₃OCl", "lengths_Å": {"C97–Cl99": 1.81}, "stiff_vibrations_per_cm": [1376, 1458, 1460, 1877, 3052, 3125, 3157], "bonded_neighbours_Å": {"C97": "O98 1.18, C100 1.49, Cl99 1.81", "Cl99": "C97 1.81"}, "bader_charges_e": {"C97": 1.24, "Cl99": -0.28}, "homo_lumo_gap_eV": {"r²SCAN+rVV10": 5.43, "HSE06-D3(BJ)": 6.7}}, {"state": "the path's start", "is": "a minimum", "energy_eV": -0.56, "lengths_Å": {"Cl99–Mg74": 3.04, "C97–O85": 2.78, "C97–Cl99": 1.81, "O85–Mg74": 2.12}, "stiff_vibrations_per_cm": [1370, 1449, 1469, 1831, 3028, 3106, 3130], "bonded_neighbours_Å": {"Mg74": "O90 2.09, O89 2.10, O58 2.10, O86 2.10, O85 2.12", "O85": "Mg69 2.10, Mg70 2.10, Mg74 2.12, Mg73 2.13, Mg37 2.13", "C97": "O98 1.19, C100 1.49, Cl99 1.81", "Cl99": "C97 1.81"}, "bader_charges_e": {"Mg74": 1.75, "O85": -1.71, "C97": 1.24, "Cl99": -0.3, "sum over the atoms from the gas": -0.08}, "gap_eV": {"r²SCAN+rVV10": 2.92, "HSE06-D3(BJ)": 4.08}, "dipole_e_Å": 0.22, "other_bonds_since_the_reactants": "Mg73–O98 formed"}, {"state": "the saddle", "is": "a saddle", "energy_eV": -0.46, "lengths_Å": {"Cl99–Mg74": 2.69, "C97–O85": 2.14, "C97–Cl99": 1.9, "O85–Mg74": 2.17}, "angles_deg": {"C97–Cl99–Mg74": 84, "O85–Mg74–Cl99": 75, "Cl99–C97–O85": 96, "Mg74–O85–C97": 93}, "imaginary_wavenumber_per_cm": 191, "stiff_vibrations_per_cm": [1384, 1445, 1479, 1753, 3016, 3085, 3155], "bonded_neighbours_Å": {"Mg74": "O90 2.07, O89 2.11, O86 2.11, O58 2.13, O85 2.17, Cl99 2.69", "O85": "Mg69 2.12, Mg70 2.13, Mg74 2.17, Mg73 2.18, Mg37 2.30", "C97": "O98 1.20, C100 1.49, Cl99 1.90, Mg73 2.70", "Cl99": "C97 1.90, Mg74 2.69"}, "bader_charges_e": {"Mg74": 1.75, "O85": -1.56, "C97": 1.23, "Cl99": -0.39, "sum over the atoms from the gas": -0.26}, "gap_eV": {"r²SCAN+rVV10": 3.69, "HSE06-D3(BJ)": 4.78}, "dipole_e_Å": -0.04, "other_bonds_since_the_reactants": "Mg73–C97 and Mg73–O98 formed"}, {"state": "the path's end", "is": "a minimum", "energy_eV": -1.48, "lengths_Å": {"Cl99–Mg74": 2.38, "C97–O85": 1.35, "C97–Cl99": 2.99, "O85–Mg74": 2.4}, "stiff_vibrations_per_cm": [1388, 1425, 1479, 1697, 3005, 3099, 3168], "bonded_neighbours_Å": {"Mg74": "O90 2.00, O89 2.14, O86 2.14, O58 2.37, O85 2.40, Cl99 2.38", "O85": "C97 1.35, Mg70 2.16, Mg69 2.26, Mg74 2.40, Mg73 2.43", "C97": "O98 1.22, O85 1.35, C100 1.49, Mg73 2.61", "Cl99": "Mg74 2.38"}, "bader_charges_e": {"Mg74": 1.74, "O85": -1.45, "C97": 1.59, "Cl99": -0.86, "sum over the atoms from the gas": -0.39}, "gap_eV": {"r²SCAN+rVV10": 3.72, "HSE06-D3(BJ)": 4.42}, "dipole_e_Å": -0.75, "other_bonds_since_the_reactants": "Mg73–C97 and Mg73–O98 formed, and Mg37–O85 parted"}]}, "structures": {"about": "Positions in Å of the reacting groups and the atoms that hold them, with the vacuum along +z. The minima and saddles are r²SCAN+rVV10's. The slab is periodic in its plane, so two bonded atoms may be printed a cell apart.", "the path's start": "Mg37 4.44 1.47 8.13; O58 5.91 2.96 8.13; Mg69 2.94 -0.02 10.17; Mg70 2.95 2.97 10.19; Mg73 5.93 -0.02 10.26; Mg74 5.92 2.96 10.22; O85 4.42 1.47 10.26; O86 4.43 4.45 10.23; O89 7.41 1.48 10.22; O90 7.40 4.45 10.24; C97 4.98 0.93 12.93; O98 5.84 0.18 12.60; Cl99 5.38 2.68 13.20; C100 3.57 0.61 13.27; H101 2.89 1.31 12.78; H102 3.36 -0.42 12.98; H103 3.44 0.73 14.35", "the saddle": "Mg37 4.44 1.47 8.11; O58 5.90 2.95 8.14; Mg69 2.92 -0.04 10.18; Mg70 2.93 2.99 10.20; Mg73 5.96 -0.05 10.28; Mg74 5.94 2.99 10.27; O85 4.40 1.47 10.41; O86 4.42 4.46 10.21; O89 7.41 1.48 10.21; O90 7.40 4.46 10.23; C97 4.82 1.06 12.46; O98 5.68 0.23 12.39; Cl99 5.39 2.82 12.90; C100 3.43 0.86 12.98; H101 2.73 1.62 12.66; H102 3.09 -0.14 12.68; H103 3.50 0.86 14.07", "the path's end": "Mg37 4.46 1.49 8.02; O58 5.89 2.93 8.15; Mg69 2.84 -0.11 10.18; Mg70 2.87 3.05 10.24; Mg73 6.04 -0.11 10.35; Mg74 6.06 3.12 10.51; O85 4.29 1.51 10.79; O86 4.40 4.44 10.20; O89 7.39 1.48 10.23; O90 7.46 4.50 10.15; C97 4.51 1.14 12.07; O98 5.39 0.31 12.30; Cl99 6.13 3.53 12.85; C100 3.56 1.63 13.10; H101 3.38 2.70 12.98; H102 2.60 1.10 12.98; H103 3.96 1.44 14.09"}, "run_times": ["search for a molecule's low forms with the learned potential OrbMol-v2 (7 atoms): 15 s on 8 vCPUs (AMD EPYC).", "search for the step's paths with the learned potential PET-MAD and D3(BJ) (103 atoms): 1,706 s on 16 vCPUs (AMD EPYC).", "r²SCAN+rVV10 relaxation, with the learned potential PET-MAD choosing the steps, 9 runs (96 to 103 atoms): 38 to 119 s each on 16 vCPUs (AMD EPYC, AMD EPYC 9755, Intel Xeon, Intel Xeon 6975P-C).", "r²SCAN+rVV10 single point, with a search for lower electronic states, 12 runs (96 to 103 atoms): 46 to 114 s each on 16 vCPUs (AMD EPYC, AMD EPYC 9755, Intel Xeon, Intel Xeon 6975P-C).", "r²SCAN+rVV10 relaxation of a molecule in the DFT code, with the learned potential PET-MAD choosing the steps (7 atoms): 32 s on 8 vCPUs (AMD EPYC).", "r²SCAN+rVV10 single point of a molecule in the DFT code, with a search for lower electronic states (7 atoms): 34 s on 8 vCPUs (AMD EPYC).", "r²SCAN+rVV10 search for saddles and their ends in the DFT code, with the learned potential PET-MAD choosing the steps (103 atoms): 697 s on 16 vCPUs (Intel Xeon).", "search for the lowest product with the learned potential PET-MAD and D3(BJ) (103 atoms): 405 s on 16 vCPUs (AMD EPYC).", "rev-vdW-DF2 single point of a molecule in the DFT code, with a search for lower electronic states (7 atoms): 28 s on 8 vCPUs (AMD EPYC).", "RPBE single point of a molecule in the DFT code, with a search for lower electronic states (7 atoms): 12 s on 8 vCPUs (AMD EPYC).", "HSE06-D3(BJ) single point of a molecule in the DFT code, with a search for lower electronic states (7 atoms): 30 s on 8 vCPUs (AMD EPYC).", "ωB97M-V single point of a molecule in the DFT code, with a search for lower electronic states (7 atoms): 135 s on 8 vCPUs (AMD EPYC).", "rev-vdW-DF2 single point, with a search for lower electronic states (96 atoms): 32 s on 16 vCPUs (AMD EPYC).", "RPBE single point, with a search for lower electronic states (96 atoms): 23 s on 16 vCPUs (AMD EPYC).", "HSE06-D3(BJ) single point, with a search for lower electronic states (96 atoms): 195 s on 16 vCPUs (AMD EPYC).", "ωB97M-V single point, with a search for lower electronic states (96 atoms): 357 s on 16 vCPUs (AMD EPYC).", "rev-vdW-DF2 single points on 3 structures in the DFT code, with a search for lower electronic states (103 atoms): 126 s on 16 vCPUs (AMD EPYC).", "RPBE single points on 3 structures in the DFT code, with a search for lower electronic states (103 atoms): 74 s on 16 vCPUs (AMD EPYC).", "HSE06-D3(BJ) single points on 3 structures in the DFT code, with a search for lower electronic states (103 atoms): 50 s on one H100.", "ωB97M-V single points on 3 structures in the DFT code, with a search for lower electronic states (103 atoms): 75 s on one H100.", "r²SCAN+rVV10 force constants by finite differences in the DFT code, 4 runs (96 to 103 atoms): 422 to 953 s each on 16 vCPUs (AMD EPYC, Intel Xeon).", "r²SCAN+rVV10 force constants by finite differences in the DFT code (7 atoms): 194 s on 8 vCPUs (AMD EPYC)."]}